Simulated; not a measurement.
{"formula": "K2Ca(CO3)2", "space_group": "R-3m", "property": "the elastic constants, and the bulk, shear and Young's moduli", "method": {"name": "small strains, starting from the crystal as relaxed in LAK", "program": "VASP 6.6.1", "run_in": "LAK", "as_run": ["VASP strained the relaxed crystal, in LAK."], "in_general": "The cell is strained slightly along each independent direction, its atoms are relaxed, and the elastic constants are read from the stresses, in the ground state's own method and magnetic order. The moduli are Hill's means for a dense polycrystal at 0 K. They say how a perfect crystal gives at first, and nothing of when it yields or breaks. Our DFT code, VASP or ABINIT gives the forces and stresses, and our own scripts fit the constants to them. Outside our DFT code they also relax the atoms, and they correct VASP's stress for its cutoff."}, "notes": ["VASP strained the relaxed crystal, in LAK."], "caution": "Some of these results are doubtful; see the notes after them.", "structure": {"cell": {"a": 5.375, "c": 17.929}, "sites": [["K", "6c", 0, 0, 0.2074], ["Ca", "3a", 0, 0, 0], ["C", "6c", 0, 0, 0.4131], ["O", "18h", 0.1386, 0.8614, 0.5864]], "relaxed_in": "LAK", "starting_structure": "a measured one from the Crystallography Open Database"}, "values": {"bulk_modulus_in_GPa": null, "shear_modulus_in_GPa": null, "Young's_modulus_in_GPa": null}, "notes_on_the_results": {"notes": ["Stiffness: no reliable result. Two cells with opposite strains lie on average 0.14 meV per atom lower than they would if their stress were linear in the strain, so the stresses give no reliable elastic constants. That happens where the atoms are about to shift off their places, and any strain of that kind tips them.", "A linear fit to the stresses all the same gives, in GPa, C₁₁ = 142, C₁₂ = 48.3, C₁₃ = 39.0, C₃₃ = 60.1, C₄₄ = 13.0, C₁₄ = −5.9 (atoms relaxed under strains of about 1%, x along a and y in the plane of a and b). Hill's mean of those gives a bulk modulus of 60.3 GPa and a shear modulus of 24.3 GPa. These numbers may be far off, and don't count as results."]}, "run_times": {"this_calculation": ["The learned potential PET-OMat, finite-difference Hessian to precondition DFT's relaxation, 5 runs (11 atoms): 13 to 15 s each on 4 vCPUs (AMD EPYC), summing to 68 s.", "VASP, LAK relaxation in a fixed cell for the elastic constants, 5 runs (11 atoms, 196 k-points): from 2.0 min (2 steps) to 8.0 min (5 steps) on 16 vCPUs, summing to 27 min.", "Together these used 7.2 vCPU-hours."]}}